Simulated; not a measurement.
{"formula": "NiCuAl", "space_group": "Cmcm", "property": "Bader charges", "method": {"name": "r²SCAN, with Bader's analysis of the density", "program": "our DFT code", "known_error": "In our tests on over 100 crystals, our DFT code's and VASP's mean charges of an element differed by 0.01 e in the median, and by about 0.3 e at most, in perchlorates, where our DFT code's match a calculation with all the electrons."}, "notes": ["A Bader charge is not an oxidation state: in a salt it's usually smaller, and in an alloy it also counts how the atoms share the space.", "Our own script averages the atoms' charges, and gives any maximum of the density on a bond between two like atoms of a non-metal or metalloid to those atoms.", "Electrons between the atoms, as in an electride, count as an atom's unless the density has a maximum there."], "caution": "The crystal's structure or ground state is in some doubt; see the notes after the results.", "structure": {"cell": {"a": 3.075, "b": 11.824, "c": 3.853}, "sites": [["Ni", "4c", 0, 0.0771, 0.25], ["Cu", "4c", 0, 0.7473, 0.25], ["Al", "4c", 0, 0.4135, 0.25]], "relaxed_in": "r²SCAN", "starting_structure": "a calculated one from the Alexandria database"}, "values": {"mean_charges_e": {"Ni": -1.41, "Cu": -0.44, "Al": 1.85}, "mean_basin_volumes_Å3": {"Ni": 16.1, "Cu": 13.0, "Al": 5.9}}, "ground_state": {"method": "r²SCAN", "program": "our DFT code", "energy_above_hull_meV_per_atom": 37, "magnetic_order": "none"}, "notes_on_the_results": {"notes": ["The remaining notes are on the crystal's structure and ground state.", "The crystal's relaxation moved far from the starting structure."]}, "run_times": {"this_property": ["Our DFT code, r²SCAN single point with Bader charges (6 atoms, 1,536 k-points): 22 s on 4 vCPUs (AMD EPYC)."]}}